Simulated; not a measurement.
{"series": "Added H atoms in amorphous In–Ga–Zn oxide (In:Ga:Zn = 1:1:4)", "what_changes": "the site", "about": "These values are gathered from the members' own records, and the series may have further members that aren't given here. A pair of members is compared in the methods that have both. The methods disagree on it if two put it in opposite orders, each by more than any stated margin, and it's otherwise too close to tell if one is within that margin. Signs are counted likewise. A percentage is null where the mean size is within the margin. Agreement between methods doesn't show that they're right.", "quantities": [{"quantity": "the level (+1/−1) from the conduction edge, in eV", "methods_and_checks": ["Plane-wave PAW DFT, in periodic amorphous cells of about 72 metal atoms that a learned potential quenched and r²SCAN relaxed. r²SCAN found the structures, and the hybrids are single points there. DD-PBE0 has 1/ε∞ of exact exchange, and HISS is a double range-separated hybrid. \"HSE06, relaxed\" is no single point, but has each structure converged again in HSE06. At each charge DFT relaxed starting structures about the site, and for a full shell that stayed there a learned potential proposed more. The lowest form at the site was taken, which needn't be the lowest in the cell. Where hops were searched, it then settled, step by step, into any lower minimum that it reaches with its electrons kept, either over less than 0.2 eV or, if that minimum is no hop away, by a way no higher than its lowest hop. Values are for the settled form unless they say otherwise. H was searched throughout one sphere, of radius 3.5 Å about an O, so its forms lie at different places. At +1 it's a hydroxyl. At −1 it was searched as H⁻ on metal, and separately as a hydroxyl beside two electrons that metals trap within 4.2 Å of the H, and a level takes the lower of those in each method unless it says otherwise. That second search mostly began by drawing two metals together as the O between them made way. It had no learned potential, hops or settling, so how fast its form arises is unknown, and charge 0 wasn't started from it. A formation energy has the Fermi level at the conduction edge, counts O from ½O₂ and H from ½H₂ at rest, and has Kumagai and Oba's correction for a charge's images. A level (q/q′) is the Fermi level at which those charges tie. Levels are counted from the same method's conduction edge in the perfect cell, with its atoms at rest, so a negative one is in the gap and a positive one in the band. A site that has no such form, as one that traps nothing, has no value. From each method's conduction edge, 29 levels lay on average 0.57 eV higher in r²SCAN than in the RPA with G₀W₀'s edge, and 0.40 higher in HSE06 (19 and 14% of G₀W₀'s gap). DD-PBE0's and HISS's differed from the RPA's by 2 and 5% of it (root mean squares), though their gaps are 17% wider. In a larger sample r²SCAN's offset from the RPA was about 60% greater in Ga₂O₃ than in In-rich films, and HSE06's 35% (from seven and eight levels), so both probably understate a fall in levels with Ga. Shallow forms may ionise in a larger cell, and are commonest in films with little Ga. We found no measured thermodynamic level or formation energy of this defect in an amorphous film, so those and their trends with composition are unchecked. r²SCAN and HSE06 make H a shallow donor in crystalline ZnO, In₂O₃ and β-Ga₂O₃, as H or muonium is observed to be, while DD-PBE0 and HISS put its (+1/−1) level 0.3 eV under β-Ga₂O₃'s conduction edge. In dense amorphous InGaZnO₄ each method makes the lowest H⁺ stabler than the lowest H⁻ up to the conduction edge, in all eight cells, and in HSE06 no neutral atom was stable at any of 58 sites, as measured carriers and muons imply. A hydroxyl beside two trapped electrons, which was searched after that check, is stabler than the cell's lowest H⁺ at the edge in one of them in DD-PBE0 and HISS, and in none in r²SCAN or HSE06. With no bar set, H⁻'s filled level there (at the 50 or so sites where it stood out from the valence band) was on average 27% shallower in HSE06 than a measured state that grows with H but may be OH's, and 3 to 6% deeper in HISS and DD-PBE0. Five of hydrogen's harmonic wavenumbers in crystalline ZnO and In₂O₃ were 5.3% from measured ones in r²SCAN (root mean square, with the stretches' anharmonicity taken out), which just misses our bar of 5%. HSE06's gap of amorphous InGaZnO₄ is 21% under measured ones, and DD-PBE0's and HISS's are 8 to 9% over."], "members": [{"member": "cell 1, site 103", "note": "Its trapped form is shallow in r²SCAN.", "r²SCAN": 0.75, "HSE06": 0.59, "DD-PBE0": 0.23, "HISS": 0.39, "HSE06, relaxed": 0.57}, {"member": "cell 1, site 131", "r²SCAN": 0.85, "HSE06": 0.67, "DD-PBE0": 0.28, "HISS": 0.33, "HSE06, relaxed": 0.65}, {"member": "cell 1, site 80", "note": "Its trapped form is shallow in r²SCAN.", "r²SCAN": 0.66, "HSE06": 0.48, "DD-PBE0": 0.1, "HISS": 0.15, "HSE06, relaxed": 0.45}, {"member": "cell 1, site 83", "note": "Its trapped form is shallow in r²SCAN.", "r²SCAN": 0.85, "HSE06": 0.62, "DD-PBE0": 0.23, "HISS": 0.24, "HSE06, relaxed": 0.59}, {"member": "cell 2, site 110", "note": "Its trapped form is shallow in r²SCAN.", "r²SCAN": 0.75, "HSE06": 0.55, "HISS": 0.26, "HSE06, relaxed": 0.52}, {"member": "cell 2, site 119", "note": "Its trapped form is shallow in r²SCAN.", "r²SCAN": 0.99, "HSE06": 0.78, "DD-PBE0": 0.41, "HISS": 0.54, "HSE06, relaxed": 0.75}, {"member": "cell 2, site 146", "note": "Its trapped form is shallow in r²SCAN.", "r²SCAN": 1.04, "HSE06": 0.91, "DD-PBE0": 0.54, "HISS": 0.6, "HSE06, relaxed": 0.86}, {"member": "cell 2, site 98", "note": "Its trapped form is shallow in r²SCAN.", "r²SCAN": 0.75, "HSE06": 0.56, "DD-PBE0": 0.2, "HISS": 0.22, "HSE06, relaxed": 0.53}, {"member": "cell 3, site 113", "note": "Its trapped form is shallow in r²SCAN.", "r²SCAN": 1.06, "HSE06": 0.75, "DD-PBE0": 0.36, "HISS": 0.41, "HSE06, relaxed": 0.72}, {"member": "cell 3, site 128", "note": "Its trapped form is shallow in r²SCAN.", "r²SCAN": 0.77, "HSE06": 0.55, "DD-PBE0": 0.17, "HISS": 0.26, "HSE06, relaxed": 0.52}, {"member": "cell 3, site 145", "note": "Its trapped form is shallow in r²SCAN.", "r²SCAN": 0.95, "HSE06": 0.69, "DD-PBE0": 0.32, "HISS": 0.42, "HSE06, relaxed": 0.66}, {"member": "cell 3, site 83", "r²SCAN": 0.83, "HSE06": 0.63, "DD-PBE0": 0.24, "HISS": 0.26, "HSE06, relaxed": 0.6}, {"member": "cell 4, site 118", "r²SCAN": 0.55, "HSE06": 0.25, "DD-PBE0": -0.14, "HISS": -0.15, "HSE06, relaxed": 0.23}, {"member": "cell 4, site 125", "note": "Its trapped form is shallow in r²SCAN.", "r²SCAN": 0.9, "HSE06": 0.7, "DD-PBE0": 0.31, "HISS": 0.35, "HSE06, relaxed": 0.67}, {"member": "cell 4, site 130", "HSE06": -0.08, "DD-PBE0": -0.49, "HISS": -0.54, "HSE06, relaxed": -0.1}, {"member": "cell 4, site 133", "r²SCAN": 0.89, "HSE06": 0.65, "DD-PBE0": 0.25, "HISS": 0.31, "HSE06, relaxed": 0.63}, {"member": "cell 5, site 107", "r²SCAN": 0.55, "HSE06": 0.3, "DD-PBE0": -0.08, "HISS": -0.01, "HSE06, relaxed": 0.28}, {"member": "cell 5, site 79", "note": "Its trapped form is shallow in r²SCAN.", "r²SCAN": 1.08, "HSE06": 0.88, "DD-PBE0": 0.52, "HISS": 0.7, "HSE06, relaxed": 0.85}, {"member": "cell 5, site 97", "r²SCAN": 0.91, "HSE06": 0.74, "DD-PBE0": 0.34, "HISS": 0.37, "HSE06, relaxed": 0.71}, {"member": "cell 5, site 98", "r²SCAN": 0.69, "HSE06": 0.43, "DD-PBE0": 0.05, "HISS": 0.1, "HSE06, relaxed": 0.41}, {"member": "cell 6, site 102", "r²SCAN": 1.02, "HSE06": 0.84, "DD-PBE0": 0.44, "HISS": 0.47, "HSE06, relaxed": 0.81}, {"member": "cell 6, site 108", "note": "Its trapped form is shallow in r²SCAN.", "r²SCAN": 0.72, "HSE06": 0.54, "HISS": 0.37, "HSE06, relaxed": 0.51}, {"member": "cell 6, site 118", "r²SCAN": 0.99, "HSE06": 0.82, "DD-PBE0": 0.44, "HISS": 0.5, "HSE06, relaxed": 0.78}, {"member": "cell 6, site 94", "note": "Its trapped form is shallow in r²SCAN.", "r²SCAN": 0.75, "HSE06": 0.55, "HISS": 0.29, "HSE06, relaxed": 0.51}]}, {"quantity": "the level (+1/−1) from the conduction edge once each charge has made the most downhill of its lowest few hops, if any, in eV", "methods_and_checks": ["Plane-wave PAW DFT, in periodic amorphous cells of about 72 metal atoms that a learned potential quenched and r²SCAN relaxed. r²SCAN found the structures, and the hybrids are single points there. DD-PBE0 has 1/ε∞ of exact exchange, and HISS is a double range-separated hybrid. \"HSE06, relaxed\" is no single point, but has each structure converged again in HSE06. At each charge DFT relaxed starting structures about the site, and for a full shell that stayed there a learned potential proposed more. The lowest form at the site was taken, which needn't be the lowest in the cell. Where hops were searched, it then settled, step by step, into any lower minimum that it reaches with its electrons kept, either over less than 0.2 eV or, if that minimum is no hop away, by a way no higher than its lowest hop. Values are for the settled form unless they say otherwise. H was searched throughout one sphere, of radius 3.5 Å about an O, so its forms lie at different places. At +1 it's a hydroxyl. At −1 it was searched as H⁻ on metal, and separately as a hydroxyl beside two electrons that metals trap within 4.2 Å of the H, and a level takes the lower of those in each method unless it says otherwise. That second search mostly began by drawing two metals together as the O between them made way. It had no learned potential, hops or settling, so how fast its form arises is unknown, and charge 0 wasn't started from it. A formation energy has the Fermi level at the conduction edge, counts O from ½O₂ and H from ½H₂ at rest, and has Kumagai and Oba's correction for a charge's images. A level (q/q′) is the Fermi level at which those charges tie. Levels are counted from the same method's conduction edge in the perfect cell, with its atoms at rest, so a negative one is in the gap and a positive one in the band. A site that has no such form, as one that traps nothing, has no value. From each method's conduction edge, 29 levels lay on average 0.57 eV higher in r²SCAN than in the RPA with G₀W₀'s edge, and 0.40 higher in HSE06 (19 and 14% of G₀W₀'s gap). DD-PBE0's and HISS's differed from the RPA's by 2 and 5% of it (root mean squares), though their gaps are 17% wider. In a larger sample r²SCAN's offset from the RPA was about 60% greater in Ga₂O₃ than in In-rich films, and HSE06's 35% (from seven and eight levels), so both probably understate a fall in levels with Ga. Shallow forms may ionise in a larger cell, and are commonest in films with little Ga. We found no measured thermodynamic level or formation energy of this defect in an amorphous film, so those and their trends with composition are unchecked. r²SCAN and HSE06 make H a shallow donor in crystalline ZnO, In₂O₃ and β-Ga₂O₃, as H or muonium is observed to be, while DD-PBE0 and HISS put its (+1/−1) level 0.3 eV under β-Ga₂O₃'s conduction edge. In dense amorphous InGaZnO₄ each method makes the lowest H⁺ stabler than the lowest H⁻ up to the conduction edge, in all eight cells, and in HSE06 no neutral atom was stable at any of 58 sites, as measured carriers and muons imply. A hydroxyl beside two trapped electrons, which was searched after that check, is stabler than the cell's lowest H⁺ at the edge in one of them in DD-PBE0 and HISS, and in none in r²SCAN or HSE06. With no bar set, H⁻'s filled level there (at the 50 or so sites where it stood out from the valence band) was on average 27% shallower in HSE06 than a measured state that grows with H but may be OH's, and 3 to 6% deeper in HISS and DD-PBE0. Five of hydrogen's harmonic wavenumbers in crystalline ZnO and In₂O₃ were 5.3% from measured ones in r²SCAN (root mean square, with the stretches' anharmonicity taken out), which just misses our bar of 5%. HSE06's gap of amorphous InGaZnO₄ is 21% under measured ones, and DD-PBE0's and HISS's are 8 to 9% over."], "members": [{"member": "cell 1, site 103", "note": "Its trapped form is shallow in r²SCAN.", "r²SCAN": 0.75, "HSE06": 0.59, "DD-PBE0": 0.23, "HISS": 0.39, "HSE06, relaxed": 0.57}, {"member": "cell 1, site 131", "r²SCAN": 0.85, "HSE06": 0.67, "DD-PBE0": 0.28, "HISS": 0.33, "HSE06, relaxed": 0.65}, {"member": "cell 1, site 80", "note": "Its trapped form is shallow in r²SCAN.", "r²SCAN": 0.66, "HSE06": 0.48, "DD-PBE0": 0.1, "HISS": 0.15, "HSE06, relaxed": 0.45}, {"member": "cell 1, site 83", "note": "Its trapped form is shallow in r²SCAN.", "r²SCAN": 0.85, "HSE06": 0.62, "DD-PBE0": 0.23, "HISS": 0.24, "HSE06, relaxed": 0.59}, {"member": "cell 2, site 110", "note": "Its trapped form is shallow in r²SCAN.", "r²SCAN": 0.75, "HSE06": 0.55, "HISS": 0.26, "HSE06, relaxed": 0.52}, {"member": "cell 2, site 119", "note": "Its trapped form is shallow in r²SCAN.", "r²SCAN": 0.99, "HSE06": 0.78, "DD-PBE0": 0.41, "HISS": 0.54, "HSE06, relaxed": 0.75}, {"member": "cell 2, site 146", "note": "Its trapped form is shallow in r²SCAN.", "r²SCAN": 1.04, "HSE06": 0.91, "DD-PBE0": 0.54, "HISS": 0.6, "HSE06, relaxed": 0.86}, {"member": "cell 2, site 98", "note": "Its trapped form is shallow in r²SCAN.", "r²SCAN": 0.96, "HSE06": 0.81, "DD-PBE0": 0.45, "HISS": 0.51}, {"member": "cell 3, site 113", "note": "Its trapped form is shallow in r²SCAN.", "r²SCAN": 1.06, "HSE06": 0.75, "DD-PBE0": 0.36, "HISS": 0.41, "HSE06, relaxed": 0.72}, {"member": "cell 3, site 128", "note": "Its trapped form is shallow in r²SCAN.", "r²SCAN": 0.77, "HSE06": 0.55, "DD-PBE0": 0.17, "HISS": 0.26, "HSE06, relaxed": 0.52}, {"member": "cell 3, site 145", "note": "Its trapped form is shallow in r²SCAN.", "r²SCAN": 0.95, "HSE06": 0.69, "DD-PBE0": 0.32, "HISS": 0.42, "HSE06, relaxed": 0.66}, {"member": "cell 3, site 83", "r²SCAN": 0.83, "HSE06": 0.63, "DD-PBE0": 0.24, "HISS": 0.26, "HSE06, relaxed": 0.6}, {"member": "cell 4, site 118", "r²SCAN": 0.55, "HSE06": 0.25, "DD-PBE0": -0.14, "HISS": -0.15, "HSE06, relaxed": 0.23}, {"member": "cell 4, site 125", "note": "Its trapped form is shallow in r²SCAN.", "r²SCAN": 0.9, "HSE06": 0.7, "DD-PBE0": 0.31, "HISS": 0.35, "HSE06, relaxed": 0.67}, {"member": "cell 4, site 130", "HSE06": -0.08, "DD-PBE0": -0.49, "HISS": -0.54, "HSE06, relaxed": -0.1}, {"member": "cell 4, site 133", "r²SCAN": 0.89, "HSE06": 0.65, "DD-PBE0": 0.25, "HISS": 0.31, "HSE06, relaxed": 0.63}, {"member": "cell 5, site 107", "r²SCAN": 0.55, "HSE06": 0.3, "DD-PBE0": -0.08, "HISS": -0.01, "HSE06, relaxed": 0.28}, {"member": "cell 5, site 79", "note": "Its trapped form is shallow in r²SCAN.", "r²SCAN": 1.08, "HSE06": 0.88, "DD-PBE0": 0.52, "HISS": 0.7, "HSE06, relaxed": 0.85}, {"member": "cell 5, site 97", "r²SCAN": 0.91, "HSE06": 0.74, "DD-PBE0": 0.34, "HISS": 0.37, "HSE06, relaxed": 0.71}, {"member": "cell 5, site 98", "r²SCAN": 0.69, "HSE06": 0.43, "DD-PBE0": 0.05, "HISS": 0.1, "HSE06, relaxed": 0.41}, {"member": "cell 6, site 102", "r²SCAN": 1.15, "HSE06": 0.96, "DD-PBE0": 0.57, "HISS": 0.62, "HSE06, relaxed": 0.93}, {"member": "cell 6, site 108", "note": "Its trapped form is shallow in r²SCAN.", "r²SCAN": 0.72, "HSE06": 0.54, "HISS": 0.23, "HSE06, relaxed": 0.51}, {"member": "cell 6, site 118", "r²SCAN": 0.99, "HSE06": 0.82, "DD-PBE0": 0.44, "HISS": 0.5, "HSE06, relaxed": 0.78}, {"member": "cell 6, site 94", "note": "Its trapped form is shallow in r²SCAN.", "r²SCAN": 0.75, "HSE06": 0.55, "HISS": 0.29, "HSE06, relaxed": 0.51}]}, {"quantity": "the formation energy at charge +1, in eV", "methods_and_checks": ["Plane-wave PAW DFT, in periodic amorphous cells of about 72 metal atoms that a learned potential quenched and r²SCAN relaxed. r²SCAN found the structures, and the hybrids are single points there. DD-PBE0 has 1/ε∞ of exact exchange, and HISS is a double range-separated hybrid. \"HSE06, relaxed\" is no single point, but has each structure converged again in HSE06. At each charge DFT relaxed starting structures about the site, and for a full shell that stayed there a learned potential proposed more. The lowest form at the site was taken, which needn't be the lowest in the cell. Where hops were searched, it then settled, step by step, into any lower minimum that it reaches with its electrons kept, either over less than 0.2 eV or, if that minimum is no hop away, by a way no higher than its lowest hop. Values are for the settled form unless they say otherwise. H was searched throughout one sphere, of radius 3.5 Å about an O, so its forms lie at different places. At +1 it's a hydroxyl. At −1 it was searched as H⁻ on metal, and separately as a hydroxyl beside two electrons that metals trap within 4.2 Å of the H, and a level takes the lower of those in each method unless it says otherwise. That second search mostly began by drawing two metals together as the O between them made way. It had no learned potential, hops or settling, so how fast its form arises is unknown, and charge 0 wasn't started from it. A formation energy has the Fermi level at the conduction edge, counts O from ½O₂ and H from ½H₂ at rest, and has Kumagai and Oba's correction for a charge's images. A level (q/q′) is the Fermi level at which those charges tie. Levels are counted from the same method's conduction edge in the perfect cell, with its atoms at rest, so a negative one is in the gap and a positive one in the band. A site that has no such form, as one that traps nothing, has no value. From each method's conduction edge, 29 levels lay on average 0.57 eV higher in r²SCAN than in the RPA with G₀W₀'s edge, and 0.40 higher in HSE06 (19 and 14% of G₀W₀'s gap). DD-PBE0's and HISS's differed from the RPA's by 2 and 5% of it (root mean squares), though their gaps are 17% wider. In a larger sample r²SCAN's offset from the RPA was about 60% greater in Ga₂O₃ than in In-rich films, and HSE06's 35% (from seven and eight levels), so both probably understate a fall in levels with Ga. Shallow forms may ionise in a larger cell, and are commonest in films with little Ga. We found no measured thermodynamic level or formation energy of this defect in an amorphous film, so those and their trends with composition are unchecked. r²SCAN and HSE06 make H a shallow donor in crystalline ZnO, In₂O₃ and β-Ga₂O₃, as H or muonium is observed to be, while DD-PBE0 and HISS put its (+1/−1) level 0.3 eV under β-Ga₂O₃'s conduction edge. In dense amorphous InGaZnO₄ each method makes the lowest H⁺ stabler than the lowest H⁻ up to the conduction edge, in all eight cells, and in HSE06 no neutral atom was stable at any of 58 sites, as measured carriers and muons imply. A hydroxyl beside two trapped electrons, which was searched after that check, is stabler than the cell's lowest H⁺ at the edge in one of them in DD-PBE0 and HISS, and in none in r²SCAN or HSE06. With no bar set, H⁻'s filled level there (at the 50 or so sites where it stood out from the valence band) was on average 27% shallower in HSE06 than a measured state that grows with H but may be OH's, and 3 to 6% deeper in HISS and DD-PBE0. Five of hydrogen's harmonic wavenumbers in crystalline ZnO and In₂O₃ were 5.3% from measured ones in r²SCAN (root mean square, with the stretches' anharmonicity taken out), which just misses our bar of 5%. HSE06's gap of amorphous InGaZnO₄ is 21% under measured ones, and DD-PBE0's and HISS's are 8 to 9% over."], "members": [{"member": "cell 1, site 103", "note": "Its own metals are InZn2.", "r²SCAN": -0.7, "HSE06": -0.56, "HISS": -0.24, "HSE06, relaxed": -0.54}, {"member": "cell 1, site 131", "note": "Its own metals are InZn2.", "r²SCAN": -0.67, "HSE06": -0.45, "DD-PBE0": -0.07, "HISS": -0.1, "HSE06, relaxed": -0.43}, {"member": "cell 1, site 80", "note": "Its own metals are GaZn.", "r²SCAN": -0.59, "HSE06": -0.32, "DD-PBE0": 0.06, "HISS": 0.07, "HSE06, relaxed": -0.3}, {"member": "cell 1, site 83", "note": "Its own metals are GaZn2.", "r²SCAN": -0.89, "HSE06": -0.7, "DD-PBE0": -0.31, "HISS": -0.26, "HSE06, relaxed": -0.68}, {"member": "cell 2, site 110", "note": "Its own metals are Zn3.", "r²SCAN": -0.97, "HSE06": -0.78, "DD-PBE0": -0.41, "HISS": -0.45, "HSE06, relaxed": -0.74}, {"member": "cell 2, site 119", "note": "Its own metals are In2Zn.", "r²SCAN": -0.92, "HSE06": -0.73, "DD-PBE0": -0.36, "HISS": -0.48, "HSE06, relaxed": -0.69}, {"member": "cell 2, site 146", "note": "Its own metals are InZn.", "r²SCAN": -1.26, "HSE06": -1.21, "DD-PBE0": -0.87, "HISS": -1.11, "HSE06, relaxed": -1.17}, {"member": "cell 2, site 98", "note": "Its own metals are GaZn2.", "r²SCAN": -0.74, "HSE06": -0.54, "DD-PBE0": -0.17, "HISS": -0.23, "HSE06, relaxed": -0.51}, {"member": "cell 3, site 113", "note": "Its own metals are InZn2.", "r²SCAN": -1.14, "HSE06": -0.86, "DD-PBE0": -0.46, "HISS": -0.47, "HSE06, relaxed": -0.83}, {"member": "cell 3, site 128", "note": "Its own metals are InZn.", "r²SCAN": -0.81, "HSE06": -0.6, "DD-PBE0": -0.22, "HISS": -0.29, "HSE06, relaxed": -0.57}, {"member": "cell 3, site 145", "note": "Its own metals are Zn3.", "r²SCAN": -1.11, "HSE06": -0.93, "DD-PBE0": -0.55, "HISS": -0.6, "HSE06, relaxed": -0.9}, {"member": "cell 3, site 83", "note": "Its own metals are InZn.", "r²SCAN": -0.81, "HSE06": -0.6, "DD-PBE0": -0.22, "HISS": -0.29, "HSE06, relaxed": -0.57}, {"member": "cell 4, site 118", "note": "Its own metals are InZn2.", "r²SCAN": -0.79, "HSE06": -0.56, "HSE06, relaxed": -0.53}, {"member": "cell 4, site 125", "note": "Its own metals are GaZn2.", "r²SCAN": -0.85, "HSE06": -0.63, "DD-PBE0": -0.25, "HISS": -0.29, "HSE06, relaxed": -0.6}, {"member": "cell 4, site 130", "note": "Its own metals are GaZn.", "r²SCAN": -0.88, "HSE06": -0.69, "DD-PBE0": -0.3, "HISS": -0.35, "HSE06, relaxed": -0.67}, {"member": "cell 4, site 133", "note": "Its own metals are Zn3.", "r²SCAN": -0.98, "HSE06": -0.81, "DD-PBE0": -0.43, "HISS": -0.51, "HSE06, relaxed": -0.79}, {"member": "cell 5, site 107", "note": "Its own metals are Zn3.", "r²SCAN": -0.76, "HSE06": -0.55, "DD-PBE0": -0.17, "HISS": -0.21, "HSE06, relaxed": -0.52}, {"member": "cell 5, site 79", "note": "Its own metals are InGaZn.", "r²SCAN": -1.03, "HSE06": -0.81, "DD-PBE0": -0.42, "HISS": -0.42, "HSE06, relaxed": -0.78}, {"member": "cell 5, site 97", "note": "Its own metals are Zn3.", "r²SCAN": -0.78, "HSE06": -0.57, "HISS": -0.24, "HSE06, relaxed": -0.54}, {"member": "cell 5, site 98", "note": "Its own metals are InGaZn.", "r²SCAN": -1.03, "HSE06": -0.81, "DD-PBE0": -0.42, "HISS": -0.42, "HSE06, relaxed": -0.78}, {"member": "cell 6, site 102", "note": "Its own metals are InGaZn.", "r²SCAN": -0.45, "HSE06": -0.2, "DD-PBE0": 0.2, "HISS": 0.23, "HSE06, relaxed": -0.17}, {"member": "cell 6, site 108", "note": "Its own metals are GaZn2.", "r²SCAN": -0.84, "HSE06": -0.65, "DD-PBE0": -0.28, "HISS": -0.34, "HSE06, relaxed": -0.63}, {"member": "cell 6, site 118", "note": "Its own metals are InZn2.", "r²SCAN": -1.11, "HSE06": -0.93, "DD-PBE0": -0.56, "HISS": -0.71, "HSE06, relaxed": -0.89}, {"member": "cell 6, site 94", "note": "Its own metals are Ga2.", "r²SCAN": -0.55, "HSE06": -0.33, "DD-PBE0": 0.05, "HISS": 0.01, "HSE06, relaxed": -0.3}]}, {"quantity": "the formation energy at charge −1, in eV", "methods_and_checks": ["Plane-wave PAW DFT, in periodic amorphous cells of about 72 metal atoms that a learned potential quenched and r²SCAN relaxed. r²SCAN found the structures, and the hybrids are single points there. DD-PBE0 has 1/ε∞ of exact exchange, and HISS is a double range-separated hybrid. \"HSE06, relaxed\" is no single point, but has each structure converged again in HSE06. At each charge DFT relaxed starting structures about the site, and for a full shell that stayed there a learned potential proposed more. The lowest form at the site was taken, which needn't be the lowest in the cell. Where hops were searched, it then settled, step by step, into any lower minimum that it reaches with its electrons kept, either over less than 0.2 eV or, if that minimum is no hop away, by a way no higher than its lowest hop. Values are for the settled form unless they say otherwise. H was searched throughout one sphere, of radius 3.5 Å about an O, so its forms lie at different places. At +1 it's a hydroxyl. At −1 it was searched as H⁻ on metal, and separately as a hydroxyl beside two electrons that metals trap within 4.2 Å of the H, and a level takes the lower of those in each method unless it says otherwise. That second search mostly began by drawing two metals together as the O between them made way. It had no learned potential, hops or settling, so how fast its form arises is unknown, and charge 0 wasn't started from it. A formation energy has the Fermi level at the conduction edge, counts O from ½O₂ and H from ½H₂ at rest, and has Kumagai and Oba's correction for a charge's images. A level (q/q′) is the Fermi level at which those charges tie. Levels are counted from the same method's conduction edge in the perfect cell, with its atoms at rest, so a negative one is in the gap and a positive one in the band. A site that has no such form, as one that traps nothing, has no value. From each method's conduction edge, 29 levels lay on average 0.57 eV higher in r²SCAN than in the RPA with G₀W₀'s edge, and 0.40 higher in HSE06 (19 and 14% of G₀W₀'s gap). DD-PBE0's and HISS's differed from the RPA's by 2 and 5% of it (root mean squares), though their gaps are 17% wider. In a larger sample r²SCAN's offset from the RPA was about 60% greater in Ga₂O₃ than in In-rich films, and HSE06's 35% (from seven and eight levels), so both probably understate a fall in levels with Ga. Shallow forms may ionise in a larger cell, and are commonest in films with little Ga. We found no measured thermodynamic level or formation energy of this defect in an amorphous film, so those and their trends with composition are unchecked. r²SCAN and HSE06 make H a shallow donor in crystalline ZnO, In₂O₃ and β-Ga₂O₃, as H or muonium is observed to be, while DD-PBE0 and HISS put its (+1/−1) level 0.3 eV under β-Ga₂O₃'s conduction edge. In dense amorphous InGaZnO₄ each method makes the lowest H⁺ stabler than the lowest H⁻ up to the conduction edge, in all eight cells, and in HSE06 no neutral atom was stable at any of 58 sites, as measured carriers and muons imply. A hydroxyl beside two trapped electrons, which was searched after that check, is stabler than the cell's lowest H⁺ at the edge in one of them in DD-PBE0 and HISS, and in none in r²SCAN or HSE06. With no bar set, H⁻'s filled level there (at the 50 or so sites where it stood out from the valence band) was on average 27% shallower in HSE06 than a measured state that grows with H but may be OH's, and 3 to 6% deeper in HISS and DD-PBE0. Five of hydrogen's harmonic wavenumbers in crystalline ZnO and In₂O₃ were 5.3% from measured ones in r²SCAN (root mean square, with the stretches' anharmonicity taken out), which just misses our bar of 5%. HSE06's gap of amorphous InGaZnO₄ is 21% under measured ones, and DD-PBE0's and HISS's are 8 to 9% over."], "members": [{"member": "cell 1, site 103", "note": "Its trapped form is shallow in r²SCAN.", "r²SCAN": 0.8, "HSE06": 0.62, "DD-PBE0": 0.27, "HISS": 0.54, "HSE06, relaxed": 0.59}, {"member": "cell 1, site 131", "r²SCAN": 1.03, "HSE06": 0.89, "DD-PBE0": 0.5, "HISS": 0.56, "HSE06, relaxed": 0.87}, {"member": "cell 1, site 80", "note": "Its trapped form is shallow in r²SCAN.", "r²SCAN": 0.73, "HSE06": 0.63, "DD-PBE0": 0.25, "HISS": 0.37, "HSE06, relaxed": 0.6}, {"member": "cell 1, site 83", "note": "Its trapped form is shallow in r²SCAN.", "r²SCAN": 0.81, "HSE06": 0.53, "DD-PBE0": 0.14, "HISS": 0.22, "HSE06, relaxed": 0.51}, {"member": "cell 2, site 110", "note": "Its trapped form is shallow in r²SCAN.", "r²SCAN": 0.52, "HSE06": 0.32, "DD-PBE0": -0.05, "HISS": 0.06, "HSE06, relaxed": 0.29}, {"member": "cell 2, site 119", "note": "Its trapped form is shallow in r²SCAN.", "r²SCAN": 1.05, "HSE06": 0.83, "DD-PBE0": 0.46, "HISS": 0.59, "HSE06, relaxed": 0.8}, {"member": "cell 2, site 146", "note": "Its trapped form is shallow in r²SCAN.", "r²SCAN": 0.83, "HSE06": 0.61, "DD-PBE0": 0.22, "HISS": 0.1, "HSE06, relaxed": 0.55}, {"member": "cell 2, site 98", "note": "Its trapped form is shallow in r²SCAN.", "r²SCAN": 0.77, "HSE06": 0.59, "DD-PBE0": 0.22, "HISS": 0.22, "HSE06, relaxed": 0.55}, {"member": "cell 3, site 113", "note": "Its trapped form is shallow in r²SCAN.", "r²SCAN": 0.98, "HSE06": 0.64, "DD-PBE0": 0.26, "HISS": 0.35, "HSE06, relaxed": 0.61}, {"member": "cell 3, site 128", "note": "Its trapped form is shallow in r²SCAN.", "r²SCAN": 0.73, "HSE06": 0.5, "DD-PBE0": 0.12, "HISS": 0.24, "HSE06, relaxed": 0.46}, {"member": "cell 3, site 145", "note": "Its trapped form is shallow in r²SCAN.", "r²SCAN": 0.78, "HSE06": 0.44, "DD-PBE0": 0.08, "HISS": 0.23, "HSE06, relaxed": 0.41}, {"member": "cell 3, site 83", "r²SCAN": 0.85, "HSE06": 0.66, "DD-PBE0": 0.26, "HISS": 0.23, "HSE06, relaxed": 0.63}, {"member": "cell 4, site 118", "r²SCAN": 0.31, "HSE06": -0.05, "DD-PBE0": -0.46, "HISS": -0.47, "HSE06, relaxed": -0.07}, {"member": "cell 4, site 125", "note": "Its trapped form is shallow in r²SCAN.", "r²SCAN": 0.95, "HSE06": 0.77, "DD-PBE0": 0.37, "HISS": 0.4, "HSE06, relaxed": 0.74}, {"member": "cell 4, site 130", "r²SCAN": -0.52, "HSE06": -0.84, "DD-PBE0": -1.28, "HISS": -1.42, "HSE06, relaxed": -0.86}, {"member": "cell 4, site 133", "r²SCAN": 0.8, "HSE06": 0.48, "DD-PBE0": 0.07, "HISS": 0.11, "HSE06, relaxed": 0.46}, {"member": "cell 5, site 107", "r²SCAN": 0.35, "HSE06": 0.06, "DD-PBE0": -0.33, "HISS": -0.22, "HSE06, relaxed": 0.03}, {"member": "cell 5, site 79", "note": "Its trapped form is shallow in r²SCAN.", "r²SCAN": 1.13, "HSE06": 0.96, "DD-PBE0": 0.63, "HISS": 0.98, "HSE06, relaxed": 0.93}, {"member": "cell 5, site 97", "r²SCAN": 1.05, "HSE06": 0.9, "DD-PBE0": 0.5, "HISS": 0.51, "HSE06, relaxed": 0.87}, {"member": "cell 5, site 98", "r²SCAN": 0.35, "HSE06": 0.06, "DD-PBE0": -0.33, "HISS": -0.22, "HSE06, relaxed": 0.03}, {"member": "cell 6, site 102", "r²SCAN": 1.59, "HSE06": 1.48, "DD-PBE0": 1.08, "HISS": 1.16, "HSE06, relaxed": 1.44}, {"member": "cell 6, site 108", "note": "Its trapped form is shallow in r²SCAN.", "r²SCAN": 0.6, "HSE06": 0.44, "DD-PBE0": 0.09, "HISS": 0.41, "HSE06, relaxed": 0.4}, {"member": "cell 6, site 118", "r²SCAN": 0.87, "HSE06": 0.71, "DD-PBE0": 0.31, "HISS": 0.29, "HSE06, relaxed": 0.67}, {"member": "cell 6, site 94", "note": "Its trapped form is shallow in r²SCAN.", "r²SCAN": 0.94, "HSE06": 0.76, "DD-PBE0": 0.4, "HISS": 0.58, "HSE06, relaxed": 0.71}], "agreement": {"margin": 0.05, "all methods": {"on_each_member's_sign": {"agree": 20, "disagree": 3, "too_close_to_tell": 1}, "on_each_pair's_order": {"agree": 197, "disagree": 25, "too_close_to_tell": 54}}, "HSE06 against r²SCAN": {"on_each_member's_sign": {"agree": 23, "disagree": 0, "too_close_to_tell": 1}, "on_each_pair's_order": {"agree": 224, "disagree": 3, "too_close_to_tell": 49}, "mean_difference": -0.221, "mean_absolute_difference_as_percent_of_the_mean_size": 27.5, "mean_absolute_difference_in_changes_between_members_as_percent_of_their_mean_size": 22.5}, "DD-PBE0 against r²SCAN": {"on_each_member's_sign": {"agree": 20, "disagree": 3, "too_close_to_tell": 1}, "on_each_pair's_order": {"agree": 221, "disagree": 2, "too_close_to_tell": 53}, "mean_difference": -0.605, "mean_absolute_difference_as_percent_of_the_mean_size": 75.1, "mean_absolute_difference_in_changes_between_members_as_percent_of_their_mean_size": 25.4}, "HISS against r²SCAN": {"on_each_member's_sign": {"agree": 21, "disagree": 3}, "on_each_pair's_order": {"agree": 203, "disagree": 21, "too_close_to_tell": 52}, "mean_difference": -0.52, "mean_absolute_difference_as_percent_of_the_mean_size": 64.5, "mean_absolute_difference_in_changes_between_members_as_percent_of_their_mean_size": 49.9}, "HSE06, relaxed against r²SCAN": {"on_each_member's_sign": {"agree": 21, "disagree": 1, "too_close_to_tell": 2}, "on_each_pair's_order": {"agree": 227, "disagree": 3, "too_close_to_tell": 46}, "mean_difference": -0.253, "mean_absolute_difference_as_percent_of_the_mean_size": 31.4, "mean_absolute_difference_in_changes_between_members_as_percent_of_their_mean_size": 21.7}}}, {"quantity": "the level (+1/−1) from the conduction edge with H⁻ alone at −1, in eV", "methods_and_checks": ["Plane-wave PAW DFT, in periodic amorphous cells of about 72 metal atoms that a learned potential quenched and r²SCAN relaxed. r²SCAN found the structures, and the hybrids are single points there. DD-PBE0 has 1/ε∞ of exact exchange, and HISS is a double range-separated hybrid. \"HSE06, relaxed\" is no single point, but has each structure converged again in HSE06. At each charge DFT relaxed starting structures about the site, and for a full shell that stayed there a learned potential proposed more. The lowest form at the site was taken, which needn't be the lowest in the cell. Where hops were searched, it then settled, step by step, into any lower minimum that it reaches with its electrons kept, either over less than 0.2 eV or, if that minimum is no hop away, by a way no higher than its lowest hop. Values are for the settled form unless they say otherwise. H was searched throughout one sphere, of radius 3.5 Å about an O, so its forms lie at different places. At +1 it's a hydroxyl. At −1 it was searched as H⁻ on metal, and separately as a hydroxyl beside two electrons that metals trap within 4.2 Å of the H, and a level takes the lower of those in each method unless it says otherwise. That second search mostly began by drawing two metals together as the O between them made way. It had no learned potential, hops or settling, so how fast its form arises is unknown, and charge 0 wasn't started from it. A formation energy has the Fermi level at the conduction edge, counts O from ½O₂ and H from ½H₂ at rest, and has Kumagai and Oba's correction for a charge's images. A level (q/q′) is the Fermi level at which those charges tie. Levels are counted from the same method's conduction edge in the perfect cell, with its atoms at rest, so a negative one is in the gap and a positive one in the band. A site that has no such form, as one that traps nothing, has no value. From each method's conduction edge, 29 levels lay on average 0.57 eV higher in r²SCAN than in the RPA with G₀W₀'s edge, and 0.40 higher in HSE06 (19 and 14% of G₀W₀'s gap). DD-PBE0's and HISS's differed from the RPA's by 2 and 5% of it (root mean squares), though their gaps are 17% wider. In a larger sample r²SCAN's offset from the RPA was about 60% greater in Ga₂O₃ than in In-rich films, and HSE06's 35% (from seven and eight levels), so both probably understate a fall in levels with Ga. Shallow forms may ionise in a larger cell, and are commonest in films with little Ga. We found no measured thermodynamic level or formation energy of this defect in an amorphous film, so those and their trends with composition are unchecked. r²SCAN and HSE06 make H a shallow donor in crystalline ZnO, In₂O₃ and β-Ga₂O₃, as H or muonium is observed to be, while DD-PBE0 and HISS put its (+1/−1) level 0.3 eV under β-Ga₂O₃'s conduction edge. In dense amorphous InGaZnO₄ each method makes the lowest H⁺ stabler than the lowest H⁻ up to the conduction edge, in all eight cells, and in HSE06 no neutral atom was stable at any of 58 sites, as measured carriers and muons imply. A hydroxyl beside two trapped electrons, which was searched after that check, is stabler than the cell's lowest H⁺ at the edge in one of them in DD-PBE0 and HISS, and in none in r²SCAN or HSE06. With no bar set, H⁻'s filled level there (at the 50 or so sites where it stood out from the valence band) was on average 27% shallower in HSE06 than a measured state that grows with H but may be OH's, and 3 to 6% deeper in HISS and DD-PBE0. Five of hydrogen's harmonic wavenumbers in crystalline ZnO and In₂O₃ were 5.3% from measured ones in r²SCAN (root mean square, with the stretches' anharmonicity taken out), which just misses our bar of 5%. HSE06's gap of amorphous InGaZnO₄ is 21% under measured ones, and DD-PBE0's and HISS's are 8 to 9% over."], "members": [{"member": "cell 1, site 103", "r²SCAN": 1.11, "HSE06": 1.0, "DD-PBE0": 0.62, "HISS": 0.71, "HSE06, relaxed": 0.97}, {"member": "cell 1, site 131", "r²SCAN": 0.85, "HSE06": 0.67, "DD-PBE0": 0.28, "HISS": 0.33, "HSE06, relaxed": 0.65}, {"member": "cell 1, site 80", "r²SCAN": 0.78, "HSE06": 0.59, "DD-PBE0": 0.2, "HSE06, relaxed": 0.57}, {"member": "cell 1, site 83", "r²SCAN": 1.05, "HSE06": 0.89, "DD-PBE0": 0.5, "HISS": 0.51, "HSE06, relaxed": 0.86}, {"member": "cell 2, site 110", "r²SCAN": 0.95, "HSE06": 0.78, "DD-PBE0": 0.39, "HISS": 0.4, "HSE06, relaxed": 0.75}, {"member": "cell 2, site 119", "r²SCAN": 1.09, "HSE06": 0.94, "DD-PBE0": 0.57, "HISS": 0.68, "HSE06, relaxed": 0.92}, {"member": "cell 2, site 146", "r²SCAN": 1.06, "HSE06": 0.92, "DD-PBE0": 0.54, "HISS": 0.6, "HSE06, relaxed": 0.88}, {"member": "cell 2, site 98", "r²SCAN": 0.83, "HSE06": 0.63, "DD-PBE0": 0.23, "HISS": 0.22, "HSE06, relaxed": 0.6}, {"member": "cell 3, site 113", "r²SCAN": 1.17, "HSE06": 0.97, "DD-PBE0": 0.57, "HISS": 0.6, "HSE06, relaxed": 0.94}, {"member": "cell 3, site 128", "r²SCAN": 1.14, "HSE06": 0.94, "DD-PBE0": 0.56, "HISS": 0.59, "HSE06, relaxed": 0.92}, {"member": "cell 3, site 145", "r²SCAN": 1.24, "HSE06": 1.08, "DD-PBE0": 0.69, "HISS": 0.73, "HSE06, relaxed": 1.05}, {"member": "cell 3, site 83", "r²SCAN": 0.83, "HSE06": 0.63, "DD-PBE0": 0.24, "HISS": 0.26, "HSE06, relaxed": 0.6}, {"member": "cell 4, site 118", "r²SCAN": 1.08, "HSE06": 0.87, "DD-PBE0": 0.47, "HISS": 0.47, "HSE06, relaxed": 0.84}, {"member": "cell 4, site 125", "r²SCAN": 1.12, "HSE06": 0.95, "DD-PBE0": 0.56, "HISS": 0.61, "HSE06, relaxed": 0.92}, {"member": "cell 4, site 130", "r²SCAN": 0.76, "HSE06": 0.58, "HISS": 0.23, "HSE06, relaxed": 0.55}, {"member": "cell 4, site 133", "r²SCAN": 0.89, "HSE06": 0.73, "DD-PBE0": 0.33, "HISS": 0.34, "HSE06, relaxed": 0.71}, {"member": "cell 5, site 107", "r²SCAN": 0.79, "HSE06": 0.57, "HISS": 0.22, "HSE06, relaxed": 0.55}, {"member": "cell 5, site 79", "r²SCAN": 1.23, "HSE06": 1.08, "DD-PBE0": 0.69, "HISS": 0.78, "HSE06, relaxed": 1.05}, {"member": "cell 5, site 97", "r²SCAN": 0.91, "HSE06": 0.74, "DD-PBE0": 0.34, "HISS": 0.37, "HSE06, relaxed": 0.71}, {"member": "cell 5, site 98", "r²SCAN": 0.91, "HSE06": 0.72, "DD-PBE0": 0.32, "HISS": 0.33, "HSE06, relaxed": 0.69}, {"member": "cell 6, site 102", "r²SCAN": 1.05, "HSE06": 0.84, "DD-PBE0": 0.44, "HISS": 0.47, "HSE06, relaxed": 0.81}, {"member": "cell 6, site 108", "r²SCAN": 0.94, "HSE06": 0.73, "DD-PBE0": 0.34, "HISS": 0.38, "HSE06, relaxed": 0.7}, {"member": "cell 6, site 118", "r²SCAN": 0.99, "HSE06": 0.82, "DD-PBE0": 0.44, "HISS": 0.5, "HSE06, relaxed": 0.78}, {"member": "cell 6, site 94", "r²SCAN": 1.08, "HSE06": 0.9, "DD-PBE0": 0.51, "HISS": 0.56, "HSE06, relaxed": 0.86}]}, {"quantity": "the formation energy at charge −1 with H⁻ alone, in eV", "methods_and_checks": ["Plane-wave PAW DFT, in periodic amorphous cells of about 72 metal atoms that a learned potential quenched and r²SCAN relaxed. r²SCAN found the structures, and the hybrids are single points there. DD-PBE0 has 1/ε∞ of exact exchange, and HISS is a double range-separated hybrid. \"HSE06, relaxed\" is no single point, but has each structure converged again in HSE06. At each charge DFT relaxed starting structures about the site, and for a full shell that stayed there a learned potential proposed more. The lowest form at the site was taken, which needn't be the lowest in the cell. Where hops were searched, it then settled, step by step, into any lower minimum that it reaches with its electrons kept, either over less than 0.2 eV or, if that minimum is no hop away, by a way no higher than its lowest hop. Values are for the settled form unless they say otherwise. H was searched throughout one sphere, of radius 3.5 Å about an O, so its forms lie at different places. At +1 it's a hydroxyl. At −1 it was searched as H⁻ on metal, and separately as a hydroxyl beside two electrons that metals trap within 4.2 Å of the H, and a level takes the lower of those in each method unless it says otherwise. That second search mostly began by drawing two metals together as the O between them made way. It had no learned potential, hops or settling, so how fast its form arises is unknown, and charge 0 wasn't started from it. A formation energy has the Fermi level at the conduction edge, counts O from ½O₂ and H from ½H₂ at rest, and has Kumagai and Oba's correction for a charge's images. A level (q/q′) is the Fermi level at which those charges tie. Levels are counted from the same method's conduction edge in the perfect cell, with its atoms at rest, so a negative one is in the gap and a positive one in the band. A site that has no such form, as one that traps nothing, has no value. From each method's conduction edge, 29 levels lay on average 0.57 eV higher in r²SCAN than in the RPA with G₀W₀'s edge, and 0.40 higher in HSE06 (19 and 14% of G₀W₀'s gap). DD-PBE0's and HISS's differed from the RPA's by 2 and 5% of it (root mean squares), though their gaps are 17% wider. In a larger sample r²SCAN's offset from the RPA was about 60% greater in Ga₂O₃ than in In-rich films, and HSE06's 35% (from seven and eight levels), so both probably understate a fall in levels with Ga. Shallow forms may ionise in a larger cell, and are commonest in films with little Ga. We found no measured thermodynamic level or formation energy of this defect in an amorphous film, so those and their trends with composition are unchecked. r²SCAN and HSE06 make H a shallow donor in crystalline ZnO, In₂O₃ and β-Ga₂O₃, as H or muonium is observed to be, while DD-PBE0 and HISS put its (+1/−1) level 0.3 eV under β-Ga₂O₃'s conduction edge. In dense amorphous InGaZnO₄ each method makes the lowest H⁺ stabler than the lowest H⁻ up to the conduction edge, in all eight cells, and in HSE06 no neutral atom was stable at any of 58 sites, as measured carriers and muons imply. A hydroxyl beside two trapped electrons, which was searched after that check, is stabler than the cell's lowest H⁺ at the edge in one of them in DD-PBE0 and HISS, and in none in r²SCAN or HSE06. With no bar set, H⁻'s filled level there (at the 50 or so sites where it stood out from the valence band) was on average 27% shallower in HSE06 than a measured state that grows with H but may be OH's, and 3 to 6% deeper in HISS and DD-PBE0. Five of hydrogen's harmonic wavenumbers in crystalline ZnO and In₂O₃ were 5.3% from measured ones in r²SCAN (root mean square, with the stretches' anharmonicity taken out), which just misses our bar of 5%. HSE06's gap of amorphous InGaZnO₄ is 21% under measured ones, and DD-PBE0's and HISS's are 8 to 9% over."], "members": [{"member": "cell 1, site 103", "note": "Its own metals are Zn3.", "r²SCAN": 1.52, "HSE06": 1.43, "DD-PBE0": 1.06, "HISS": 1.18, "HSE06, relaxed": 1.41}, {"member": "cell 1, site 131", "note": "Its own metals are Zn2.", "r²SCAN": 1.03, "HSE06": 0.89, "DD-PBE0": 0.5, "HISS": 0.56, "HSE06, relaxed": 0.87}, {"member": "cell 1, site 80", "note": "Its own metals are InGa.", "r²SCAN": 0.98, "HSE06": 0.86, "DD-PBE0": 0.46, "HISS": 0.44, "HSE06, relaxed": 0.83}, {"member": "cell 1, site 83", "note": "Its own metals are Ga.", "r²SCAN": 1.21, "HSE06": 1.08, "DD-PBE0": 0.69, "HISS": 0.75, "HSE06, relaxed": 1.05}, {"member": "cell 2, site 110", "note": "Its own metals are Zn2.", "r²SCAN": 0.92, "HSE06": 0.78, "DD-PBE0": 0.37, "HISS": 0.34, "HSE06, relaxed": 0.76}, {"member": "cell 2, site 119", "note": "Its own metals are In2.", "r²SCAN": 1.25, "HSE06": 1.16, "DD-PBE0": 0.77, "HISS": 0.87, "HSE06, relaxed": 1.14}, {"member": "cell 2, site 146", "note": "Its own metals are InGa.", "r²SCAN": 0.86, "HSE06": 0.63, "DD-PBE0": 0.22, "HISS": 0.1, "HSE06, relaxed": 0.6}, {"member": "cell 2, site 98", "note": "Its own metals are InZn.", "r²SCAN": 0.92, "HSE06": 0.71, "DD-PBE0": 0.3, "HISS": 0.22, "HSE06, relaxed": 0.69}, {"member": "cell 3, site 113", "note": "Its own metals are Ga.", "r²SCAN": 1.19, "HSE06": 1.08, "DD-PBE0": 0.69, "HISS": 0.72, "HSE06, relaxed": 1.05}, {"member": "cell 3, site 128", "note": "Its own metals are InZn.", "r²SCAN": 1.46, "HSE06": 1.29, "DD-PBE0": 0.89, "HISS": 0.88, "HSE06, relaxed": 1.26}, {"member": "cell 3, site 145", "note": "Its own metals are Zn2.", "r²SCAN": 1.37, "HSE06": 1.23, "DD-PBE0": 0.83, "HISS": 0.87, "HSE06, relaxed": 1.2}, {"member": "cell 3, site 83", "note": "Its own metals are Zn2.", "r²SCAN": 0.85, "HSE06": 0.66, "DD-PBE0": 0.26, "HISS": 0.23, "HSE06, relaxed": 0.63}, {"member": "cell 4, site 118", "note": "Its own metals are In.", "r²SCAN": 1.38, "HSE06": 1.17, "DD-PBE0": 0.77, "HISS": 0.76, "HSE06, relaxed": 1.14}, {"member": "cell 4, site 125", "note": "Its own metals are Zn2.", "r²SCAN": 1.38, "HSE06": 1.26, "DD-PBE0": 0.87, "HISS": 0.93, "HSE06, relaxed": 1.24}, {"member": "cell 4, site 130", "note": "Its own metals are Zn2.", "r²SCAN": 0.64, "HSE06": 0.47, "DD-PBE0": 0.08, "HISS": 0.12, "HSE06, relaxed": 0.44}, {"member": "cell 4, site 133", "note": "Its own metals are InZn.", "r²SCAN": 0.8, "HSE06": 0.64, "DD-PBE0": 0.23, "HSE06, relaxed": 0.62}, {"member": "cell 5, site 107", "note": "Its own metals are In2Zn.", "r²SCAN": 0.81, "HSE06": 0.6, "DD-PBE0": 0.2, "HISS": 0.23, "HSE06, relaxed": 0.58}, {"member": "cell 5, site 79", "note": "Its own metals are Zn2.", "r²SCAN": 1.43, "HSE06": 1.35, "DD-PBE0": 0.97, "HISS": 1.13, "HSE06, relaxed": 1.32}, {"member": "cell 5, site 97", "note": "Its own metals are Zn2.", "r²SCAN": 1.05, "HSE06": 0.9, "DD-PBE0": 0.5, "HISS": 0.51, "HSE06, relaxed": 0.88}, {"member": "cell 5, site 98", "note": "Its own metals are InZn.", "r²SCAN": 0.79, "HSE06": 0.63, "DD-PBE0": 0.23, "HISS": 0.23, "HSE06, relaxed": 0.59}, {"member": "cell 6, site 102", "note": "Its own metals are GaZn2.", "r²SCAN": 1.65, "HSE06": 1.48, "DD-PBE0": 1.08, "HISS": 1.16, "HSE06, relaxed": 1.44}, {"member": "cell 6, site 108", "note": "Its own metals are InZn2.", "r²SCAN": 1.04, "HSE06": 0.81, "DD-PBE0": 0.41, "HISS": 0.43, "HSE06, relaxed": 0.78}, {"member": "cell 6, site 118", "note": "Its own metals are Zn2.", "r²SCAN": 0.87, "HSE06": 0.71, "DD-PBE0": 0.31, "HISS": 0.29, "HSE06, relaxed": 0.67}, {"member": "cell 6, site 94", "note": "Its own metals are Zn.", "r²SCAN": 1.61, "HSE06": 1.46, "DD-PBE0": 1.07, "HISS": 1.12, "HSE06, relaxed": 1.42}]}, {"quantity": "the energy at charge −1 of the hydroxyl beside trapped electrons, over H⁻'s, in eV", "methods_and_checks": ["Plane-wave PAW DFT, in periodic amorphous cells of about 72 metal atoms that a learned potential quenched and r²SCAN relaxed. r²SCAN found the structures, and the hybrids are single points there. DD-PBE0 has 1/ε∞ of exact exchange, and HISS is a double range-separated hybrid. \"HSE06, relaxed\" is no single point, but has each structure converged again in HSE06. At each charge DFT relaxed starting structures about the site, and for a full shell that stayed there a learned potential proposed more. The lowest form at the site was taken, which needn't be the lowest in the cell. Where hops were searched, it then settled, step by step, into any lower minimum that it reaches with its electrons kept, either over less than 0.2 eV or, if that minimum is no hop away, by a way no higher than its lowest hop. Values are for the settled form unless they say otherwise. H was searched throughout one sphere, of radius 3.5 Å about an O, so its forms lie at different places. At +1 it's a hydroxyl. At −1 it was searched as H⁻ on metal, and separately as a hydroxyl beside two electrons that metals trap within 4.2 Å of the H, and a level takes the lower of those in each method unless it says otherwise. That second search mostly began by drawing two metals together as the O between them made way. It had no learned potential, hops or settling, so how fast its form arises is unknown, and charge 0 wasn't started from it. A formation energy has the Fermi level at the conduction edge, counts O from ½O₂ and H from ½H₂ at rest, and has Kumagai and Oba's correction for a charge's images. A level (q/q′) is the Fermi level at which those charges tie. Levels are counted from the same method's conduction edge in the perfect cell, with its atoms at rest, so a negative one is in the gap and a positive one in the band. A site that has no such form, as one that traps nothing, has no value. From each method's conduction edge, 29 levels lay on average 0.57 eV higher in r²SCAN than in the RPA with G₀W₀'s edge, and 0.40 higher in HSE06 (19 and 14% of G₀W₀'s gap). DD-PBE0's and HISS's differed from the RPA's by 2 and 5% of it (root mean squares), though their gaps are 17% wider. In a larger sample r²SCAN's offset from the RPA was about 60% greater in Ga₂O₃ than in In-rich films, and HSE06's 35% (from seven and eight levels), so both probably understate a fall in levels with Ga. Shallow forms may ionise in a larger cell, and are commonest in films with little Ga. We found no measured thermodynamic level or formation energy of this defect in an amorphous film, so those and their trends with composition are unchecked. r²SCAN and HSE06 make H a shallow donor in crystalline ZnO, In₂O₃ and β-Ga₂O₃, as H or muonium is observed to be, while DD-PBE0 and HISS put its (+1/−1) level 0.3 eV under β-Ga₂O₃'s conduction edge. In dense amorphous InGaZnO₄ each method makes the lowest H⁺ stabler than the lowest H⁻ up to the conduction edge, in all eight cells, and in HSE06 no neutral atom was stable at any of 58 sites, as measured carriers and muons imply. A hydroxyl beside two trapped electrons, which was searched after that check, is stabler than the cell's lowest H⁺ at the edge in one of them in DD-PBE0 and HISS, and in none in r²SCAN or HSE06. With no bar set, H⁻'s filled level there (at the 50 or so sites where it stood out from the valence band) was on average 27% shallower in HSE06 than a measured state that grows with H but may be OH's, and 3 to 6% deeper in HISS and DD-PBE0. Five of hydrogen's harmonic wavenumbers in crystalline ZnO and In₂O₃ were 5.3% from measured ones in r²SCAN (root mean square, with the stretches' anharmonicity taken out), which just misses our bar of 5%. HSE06's gap of amorphous InGaZnO₄ is 21% under measured ones, and DD-PBE0's and HISS's are 8 to 9% over."], "members": [{"member": "cell 1, site 103", "note": "Its trapped form is shallow in r²SCAN.", "r²SCAN": -0.72, "HSE06": -0.81, "DD-PBE0": -0.78, "HISS": -0.64, "HSE06, relaxed": -0.82}, {"member": "cell 1, site 131", "note": "Its trapped form is shallow in r²SCAN.", "r²SCAN": 0.26, "HSE06": 0.21, "DD-PBE0": 0.25, "HISS": 0.37}, {"member": "cell 1, site 80", "note": "Its trapped form is shallow in r²SCAN.", "r²SCAN": -0.24, "HSE06": -0.22, "DD-PBE0": -0.2, "HISS": -0.07, "HSE06, relaxed": -0.23}, {"member": "cell 1, site 83", "note": "Its trapped form is shallow in r²SCAN.", "r²SCAN": -0.4, "HSE06": -0.55, "DD-PBE0": -0.55, "HISS": -0.52, "HSE06, relaxed": -0.55}, {"member": "cell 2, site 110", "note": "Its trapped form is shallow in r²SCAN.", "r²SCAN": -0.4, "HSE06": -0.47, "DD-PBE0": -0.42, "HISS": -0.28, "HSE06, relaxed": -0.47}, {"member": "cell 2, site 119", "note": "Its trapped form is shallow in r²SCAN.", "r²SCAN": -0.2, "HSE06": -0.33, "DD-PBE0": -0.31, "HISS": -0.28, "HSE06, relaxed": -0.34}, {"member": "cell 2, site 146", "note": "Its trapped form is shallow in r²SCAN.", "r²SCAN": -0.03, "HSE06": -0.02, "DD-PBE0": 0.04, "HISS": 0.27, "HSE06, relaxed": -0.05}, {"member": "cell 2, site 98", "note": "Its trapped form is shallow in r²SCAN.", "r²SCAN": -0.15, "HSE06": -0.13, "DD-PBE0": -0.08, "HISS": 0.11, "HSE06, relaxed": -0.14}, {"member": "cell 3, site 113", "note": "Its trapped form is shallow in r²SCAN.", "r²SCAN": -0.21, "HSE06": -0.44, "DD-PBE0": -0.43, "HISS": -0.37, "HSE06, relaxed": -0.44}, {"member": "cell 3, site 128", "note": "Its trapped form is shallow in r²SCAN.", "r²SCAN": -0.73, "HSE06": -0.79, "DD-PBE0": -0.77, "HISS": -0.65, "HSE06, relaxed": -0.79}, {"member": "cell 3, site 145", "note": "Its trapped form is shallow in r²SCAN.", "r²SCAN": -0.59, "HSE06": -0.78, "DD-PBE0": -0.75, "HISS": -0.63, "HSE06, relaxed": -0.79}, {"member": "cell 3, site 83", "note": "Its trapped form is shallow in r²SCAN.", "r²SCAN": 0.05, "HSE06": 0.08, "DD-PBE0": 0.14, "HISS": 0.27}, {"member": "cell 4, site 118", "r²SCAN": -1.07, "HSE06": -1.23, "DD-PBE0": -1.22, "HISS": -1.23, "HSE06, relaxed": -1.21}, {"member": "cell 4, site 125", "note": "Its trapped form is shallow in r²SCAN.", "r²SCAN": -0.44, "HSE06": -0.5, "DD-PBE0": -0.5, "HISS": -0.53, "HSE06, relaxed": -0.5}, {"member": "cell 4, site 130", "r²SCAN": -1.16, "HSE06": -1.31, "DD-PBE0": -1.36, "HISS": -1.54, "HSE06, relaxed": -1.3}, {"member": "cell 4, site 133", "r²SCAN": 0.02, "HSE06": -0.16, "DD-PBE0": -0.16, "HISS": -0.07, "HSE06, relaxed": -0.16}, {"member": "cell 5, site 107", "r²SCAN": -0.47, "HSE06": -0.54, "DD-PBE0": -0.52, "HISS": -0.45, "HSE06, relaxed": -0.54}, {"member": "cell 5, site 79", "note": "Its trapped form is shallow in r²SCAN.", "r²SCAN": -0.3, "HSE06": -0.38, "DD-PBE0": -0.34, "HISS": -0.16, "HSE06, relaxed": -0.39}, {"member": "cell 5, site 97", "r²SCAN": 0.22, "HSE06": 0.0, "DD-PBE0": 0.02, "HISS": 0.07, "HSE06, relaxed": 0.0}, {"member": "cell 5, site 98", "r²SCAN": -0.44, "HSE06": -0.57, "DD-PBE0": -0.55, "HISS": -0.45, "HSE06, relaxed": -0.56}, {"member": "cell 6, site 102", "r²SCAN": -0.06, "HSE06": 0.04, "DD-PBE0": 0.07, "HISS": 0.21, "HSE06, relaxed": 0.03}, {"member": "cell 6, site 108", "note": "Its trapped form is shallow in r²SCAN.", "r²SCAN": -0.45, "HSE06": -0.38, "DD-PBE0": -0.32, "HISS": -0.03, "HSE06, relaxed": -0.38}, {"member": "cell 6, site 118", "note": "Its trapped form is shallow in r²SCAN.", "r²SCAN": 0.17, "DD-PBE0": 0.24, "HISS": 0.54}, {"member": "cell 6, site 94", "note": "Its trapped form is shallow in r²SCAN.", "r²SCAN": -0.66, "HSE06": -0.7, "DD-PBE0": -0.66, "HISS": -0.54, "HSE06, relaxed": -0.71}]}, {"quantity": "the barrier of the lowest hop found at charge +1 (the proton moves to another O), in eV", "methods_and_checks": ["Plane-wave PAW DFT, in periodic amorphous cells of about 72 metal atoms that a learned potential quenched and r²SCAN relaxed. r²SCAN found the structures, and the hybrids are single points there. DD-PBE0 has 1/ε∞ of exact exchange, and HISS is a double range-separated hybrid. \"HSE06, relaxed\" is no single point, but has each structure converged again in HSE06. At each charge DFT relaxed starting structures about the site, and for a full shell that stayed there a learned potential proposed more. The lowest form at the site was taken, which needn't be the lowest in the cell. Where hops were searched, it then settled, step by step, into any lower minimum that it reaches with its electrons kept, either over less than 0.2 eV or, if that minimum is no hop away, by a way no higher than its lowest hop. Values are for the settled form unless they say otherwise. H was searched throughout one sphere, of radius 3.5 Å about an O, so its forms lie at different places. At +1 it's a hydroxyl. At −1 it was searched as H⁻ on metal, and separately as a hydroxyl beside two electrons that metals trap within 4.2 Å of the H, and a level takes the lower of those in each method unless it says otherwise. That second search mostly began by drawing two metals together as the O between them made way. It had no learned potential, hops or settling, so how fast its form arises is unknown, and charge 0 wasn't started from it. A hop moves an O or H by over 1.5 Å to another site, or changes what an H is bonded to. It keeps any trapped electrons at every minimum and saddle on its way, and in r²SCAN has a barrier back of at least 0.15 eV. Its barrier is r²SCAN's highest saddle over the start, with no zero-point energy or correction for images. Where it has several, those within 0.1 eV of that one were tested too, and some lower ones, as where its prefactor is large. Its rate adds the waiting time over any of them that lengthens the wait by a quarter or more in some method. An untested one may still be the slowest. A rate is along that one way, and counts no time in any minimum but the start. A hop's end may fall further. A single hop may be undone, so these aren't the activation energies of diffusion. A hop is a site's lowest of its sort in r²SCAN, even where the defect would sooner ionise. A site has no value where none of that sort was converged, and may have none where its search suggests a lower one, so those that have one needn't be typical. Nor has it one in a method in which the hop is shallow, with a filled level at its start or a counted saddle over the conduction edge or within 0.3 eV of it. Against the RPA at the same structures, 36 barriers of defects with H were on average 12% lower in r²SCAN, and 7 to 8% in HSE06 and DD-PBE0, while HISS's scattered by 12%. For 24 of bare vacancies, the root mean square difference was 5% in HSE06 and DD-PBE0, 10% in r²SCAN and 14% in HISS. Converged again in cells eight times as large, in r²SCAN at the lower cutoff, 61 barriers moved by 0.10 eV (root mean square; 12% of their mean), and most where the defect rearranges the film widely. Nine more had saddles whose filled level lay over r²SCAN's conduction edge or within 0.3 eV of it, and at least four of those ionised. Even with their electrons kept at the defect, the nine fell by 25% on average (17% in HSE06 at those structures), and two by over 75%. We found no measurement of single hops in a film, or of H⁻'s, so only H⁺'s long-range diffusion was tested. For H⁺ in crystalline In₂O₃, HSE06's diffusivity at 450 °C was 6 times the measured one, within our bar of 30 times, but its activation energy was 44% (0.21 eV) too high, which misses our bar of 25%. In amorphous InGaZnO₄, HSE06's diffusivity (a geometric mean of eight cells) was off from four measured ones by a factor of 12 (from the logarithms' root mean square), within the bar of 30, being about 12 times too low at 100 °C and 19 times too high at 400. Its activation energy was 54% (0.44 eV) over the slope through those four, which misses the bar of 25%, and the other methods' were 46 to 68% over. The search was widened after the first comparison, in which HSE06 had a factor of 14 and 61%. The four are from one study, by way of a later paper's figure, of films rich in H whose ratio we took to be 1:1:1, and don't lie on one line: deuterium's slope up to 200 °C is 0.89 eV, and H's from 300 °C is 1.29. In crystalline ZnO, where we set no bar as measured slopes disagree, HSE06's diffusivity at 300 °C was about 85 times two measured ones, which traps may lower. Models of films' anneals and transistors' drift that were built on like calculations have missed their tests against measurements."], "members": [{"member": "cell 1, site 103", "note": "Its own metals are InZn2.", "r²SCAN": 1.0, "HSE06": 1.04, "DD-PBE0": 1.03, "HISS": 1.0, "HSE06, relaxed": 1.04}, {"member": "cell 1, site 131", "note": "Its own metals are InZn2.", "r²SCAN": 0.46, "HSE06": 0.49, "DD-PBE0": 0.51, "HISS": 0.59, "HSE06, relaxed": 0.5}, {"member": "cell 1, site 80", "note": "Its own metals are GaZn.", "r²SCAN": 0.57, "HSE06": 0.6, "DD-PBE0": 0.62, "HISS": 0.76, "HSE06, relaxed": 0.6}, {"member": "cell 1, site 83", "note": "Its own metals are GaZn2.", "r²SCAN": 0.65, "HSE06": 0.65, "DD-PBE0": 0.63, "HISS": 0.52, "HSE06, relaxed": 0.64}, {"member": "cell 2, site 110", "note": "Its own metals are Zn3.", "r²SCAN": 0.34, "HSE06": 0.36, "DD-PBE0": 0.38, "HISS": 0.46, "HSE06, relaxed": 0.36}, {"member": "cell 2, site 119", "note": "Its own metals are In2Zn.", "r²SCAN": 0.66, "HSE06": 0.75, "DD-PBE0": 0.78, "HISS": 0.92, "HSE06, relaxed": 0.75}, {"member": "cell 2, site 146", "note": "Its own metals are InZn.", "r²SCAN": 0.8, "HSE06": 0.99, "DD-PBE0": 1.02, "HISS": 1.2, "HSE06, relaxed": 0.96}, {"member": "cell 2, site 98", "note": "Its own metals are GaZn2.", "r²SCAN": 0.61, "HSE06": 0.58, "DD-PBE0": 0.58, "HISS": 0.57, "HSE06, relaxed": 0.58}, {"member": "cell 3, site 128", "note": "Its own metals are InZn.", "r²SCAN": 0.44, "HSE06": 0.46, "DD-PBE0": 0.47, "HISS": 0.51, "HSE06, relaxed": 0.46}, {"member": "cell 3, site 145", "note": "Its own metals are Zn3.", "r²SCAN": 0.62, "HSE06": 0.69, "DD-PBE0": 0.7, "HISS": 0.75, "HSE06, relaxed": 0.69}, {"member": "cell 3, site 83", "note": "Its own metals are InZn.", "r²SCAN": 0.44, "HSE06": 0.46, "DD-PBE0": 0.47, "HISS": 0.52, "HSE06, relaxed": 0.46}, {"member": "cell 4, site 118", "note": "Its own metals are InZn2.", "r²SCAN": 0.23, "HSE06": 0.25, "DD-PBE0": 0.27, "HISS": 0.34, "HSE06, relaxed": 0.25}, {"member": "cell 4, site 125", "note": "Its own metals are GaZn2.", "r²SCAN": 0.62, "HSE06": 0.66, "DD-PBE0": 0.66, "HISS": 0.64, "HSE06, relaxed": 0.66}, {"member": "cell 4, site 130", "note": "Its own metals are GaZn.", "r²SCAN": 0.58, "HSE06": 0.6, "DD-PBE0": 0.61, "HISS": 0.65, "HSE06, relaxed": 0.6}, {"member": "cell 4, site 133", "note": "Its own metals are Zn3.", "r²SCAN": 0.66, "HSE06": 0.69, "DD-PBE0": 0.7, "HISS": 0.74, "HSE06, relaxed": 0.69}, {"member": "cell 5, site 107", "note": "Its own metals are Zn3.", "r²SCAN": 0.35, "HSE06": 0.36, "DD-PBE0": 0.38, "HISS": 0.44, "HSE06, relaxed": 0.36}, {"member": "cell 5, site 79", "note": "Its own metals are InGaZn.", "r²SCAN": 0.64, "HSE06": 0.6, "DD-PBE0": 0.59, "HISS": 0.53, "HSE06, relaxed": 0.6}, {"member": "cell 5, site 97", "note": "Its own metals are Zn3.", "r²SCAN": 0.84, "HSE06": 0.89, "DD-PBE0": 0.89, "HISS": 0.88, "HSE06, relaxed": 0.89}, {"member": "cell 5, site 98", "note": "Its own metals are InGaZn.", "r²SCAN": 0.64, "HSE06": 0.6, "DD-PBE0": 0.59, "HISS": 0.53, "HSE06, relaxed": 0.6}, {"member": "cell 6, site 102", "note": "Its own metals are InGaZn.", "r²SCAN": 0.44, "HSE06": 0.42, "DD-PBE0": 0.41, "HISS": 0.33, "HSE06, relaxed": 0.42}, {"member": "cell 6, site 108", "note": "Its own metals are GaZn2.", "r²SCAN": 0.97, "HSE06": 1.0, "DD-PBE0": 1.01, "HISS": 1.06, "HSE06, relaxed": 1.0}, {"member": "cell 6, site 118", "note": "Its own metals are InZn2.", "r²SCAN": 0.64, "HSE06": 0.69, "DD-PBE0": 0.7, "HISS": 0.76}, {"member": "cell 6, site 94", "note": "Its own metals are Ga2.", "r²SCAN": 0.46, "HSE06": 0.51, "DD-PBE0": 0.53, "HISS": 0.63, "HSE06, relaxed": 0.5}], "agreement": {"margin": 0.05, "all methods": {"on_each_member's_sign": {"agree": 23, "disagree": 0}, "on_each_pair's_order": {"agree": 164, "disagree": 18, "too_close_to_tell": 71}}, "HSE06 against r²SCAN": {"on_each_member's_sign": {"agree": 23, "disagree": 0}, "on_each_pair's_order": {"agree": 189, "disagree": 0, "too_close_to_tell": 64}, "mean_difference": 0.0296, "mean_absolute_difference_as_percent_of_the_mean_size": 6.9, "mean_absolute_difference_in_changes_between_members_as_percent_of_their_mean_size": 22.7}, "DD-PBE0 against r²SCAN": {"on_each_member's_sign": {"agree": 23, "disagree": 0}, "on_each_pair's_order": {"agree": 186, "disagree": 0, "too_close_to_tell": 67}, "mean_difference": 0.0378, "mean_absolute_difference_as_percent_of_the_mean_size": 9.0, "mean_absolute_difference_in_changes_between_members_as_percent_of_their_mean_size": 27.4}, "HISS against r²SCAN": {"on_each_member's_sign": {"agree": 23, "disagree": 0}, "on_each_pair's_order": {"agree": 164, "disagree": 17, "too_close_to_tell": 72}, "mean_difference": 0.0726, "mean_absolute_difference_as_percent_of_the_mean_size": 19.5, "mean_absolute_difference_in_changes_between_members_as_percent_of_their_mean_size": 64.7}, "HSE06, relaxed against r²SCAN": {"on_each_member's_sign": {"agree": 22, "disagree": 0}, "on_each_pair's_order": {"agree": 176, "disagree": 0, "too_close_to_tell": 55}, "mean_difference": 0.0268, "mean_absolute_difference_as_percent_of_the_mean_size": 6.7, "mean_absolute_difference_in_changes_between_members_as_percent_of_their_mean_size": 21.4}}}, {"quantity": "the barrier of the lowest hop found at charge −1 (H moves among the metals), in eV", "methods_and_checks": ["Plane-wave PAW DFT, in periodic amorphous cells of about 72 metal atoms that a learned potential quenched and r²SCAN relaxed. r²SCAN found the structures, and the hybrids are single points there. DD-PBE0 has 1/ε∞ of exact exchange, and HISS is a double range-separated hybrid. \"HSE06, relaxed\" is no single point, but has each structure converged again in HSE06. At each charge DFT relaxed starting structures about the site, and for a full shell that stayed there a learned potential proposed more. The lowest form at the site was taken, which needn't be the lowest in the cell. Where hops were searched, it then settled, step by step, into any lower minimum that it reaches with its electrons kept, either over less than 0.2 eV or, if that minimum is no hop away, by a way no higher than its lowest hop. Values are for the settled form unless they say otherwise. H was searched throughout one sphere, of radius 3.5 Å about an O, so its forms lie at different places. At +1 it's a hydroxyl. At −1 it was searched as H⁻ on metal, and separately as a hydroxyl beside two electrons that metals trap within 4.2 Å of the H, and a level takes the lower of those in each method unless it says otherwise. That second search mostly began by drawing two metals together as the O between them made way. It had no learned potential, hops or settling, so how fast its form arises is unknown, and charge 0 wasn't started from it. A hop moves an O or H by over 1.5 Å to another site, or changes what an H is bonded to. It keeps any trapped electrons at every minimum and saddle on its way, and in r²SCAN has a barrier back of at least 0.15 eV. Its barrier is r²SCAN's highest saddle over the start, with no zero-point energy or correction for images. Where it has several, those within 0.1 eV of that one were tested too, and some lower ones, as where its prefactor is large. Its rate adds the waiting time over any of them that lengthens the wait by a quarter or more in some method. An untested one may still be the slowest. A rate is along that one way, and counts no time in any minimum but the start. A hop's end may fall further. A single hop may be undone, so these aren't the activation energies of diffusion. A hop is a site's lowest of its sort in r²SCAN, even where the defect would sooner ionise. A site has no value where none of that sort was converged, and may have none where its search suggests a lower one, so those that have one needn't be typical. Nor has it one in a method in which the hop is shallow, with a filled level at its start or a counted saddle over the conduction edge or within 0.3 eV of it. Against the RPA at the same structures, 36 barriers of defects with H were on average 12% lower in r²SCAN, and 7 to 8% in HSE06 and DD-PBE0, while HISS's scattered by 12%. For 24 of bare vacancies, the root mean square difference was 5% in HSE06 and DD-PBE0, 10% in r²SCAN and 14% in HISS. Converged again in cells eight times as large, in r²SCAN at the lower cutoff, 61 barriers moved by 0.10 eV (root mean square; 12% of their mean), and most where the defect rearranges the film widely. Nine more had saddles whose filled level lay over r²SCAN's conduction edge or within 0.3 eV of it, and at least four of those ionised. Even with their electrons kept at the defect, the nine fell by 25% on average (17% in HSE06 at those structures), and two by over 75%. We found no measurement of single hops in a film, or of H⁻'s, so only H⁺'s long-range diffusion was tested. For H⁺ in crystalline In₂O₃, HSE06's diffusivity at 450 °C was 6 times the measured one, within our bar of 30 times, but its activation energy was 44% (0.21 eV) too high, which misses our bar of 25%. In amorphous InGaZnO₄, HSE06's diffusivity (a geometric mean of eight cells) was off from four measured ones by a factor of 12 (from the logarithms' root mean square), within the bar of 30, being about 12 times too low at 100 °C and 19 times too high at 400. Its activation energy was 54% (0.44 eV) over the slope through those four, which misses the bar of 25%, and the other methods' were 46 to 68% over. The search was widened after the first comparison, in which HSE06 had a factor of 14 and 61%. The four are from one study, by way of a later paper's figure, of films rich in H whose ratio we took to be 1:1:1, and don't lie on one line: deuterium's slope up to 200 °C is 0.89 eV, and H's from 300 °C is 1.29. In crystalline ZnO, where we set no bar as measured slopes disagree, HSE06's diffusivity at 300 °C was about 85 times two measured ones, which traps may lower. Models of films' anneals and transistors' drift that were built on like calculations have missed their tests against measurements."], "members": [{"member": "cell 1, site 103", "note": "Its own metals are Zn3.", "r²SCAN": 0.31, "HISS": 0.05}, {"member": "cell 1, site 131", "note": "Its own metals are Zn2.", "r²SCAN": 0.43, "HSE06": 0.47, "DD-PBE0": 0.47, "HISS": 0.48, "HSE06, relaxed": 0.48}, {"member": "cell 1, site 80", "note": "Its own metals are InGa.", "r²SCAN": 1.07, "HSE06": 1.11, "DD-PBE0": 1.11, "HISS": 1.21, "HSE06, relaxed": 1.1}, {"member": "cell 1, site 83", "note": "Its own metals are Ga.", "r²SCAN": 0.53, "HSE06": 0.49, "DD-PBE0": 0.48, "HISS": 0.42, "HSE06, relaxed": 0.49}, {"member": "cell 2, site 110", "note": "Its own metals are Zn2.", "r²SCAN": 0.47, "HSE06": 0.45, "DD-PBE0": 0.46, "HISS": 0.49, "HSE06, relaxed": 0.45}, {"member": "cell 2, site 119", "note": "Its own metals are In2.", "r²SCAN": 0.59, "HSE06": 0.5, "DD-PBE0": 0.49, "HISS": 0.39, "HSE06, relaxed": 0.49}, {"member": "cell 2, site 146", "note": "Its own metals are InGa.", "r²SCAN": 1.16, "HSE06": 1.28, "DD-PBE0": 1.32, "HISS": 1.53, "HSE06, relaxed": 1.29}, {"member": "cell 2, site 98", "note": "Its own metals are InZn. In r²SCAN it would probably ionise first.", "r²SCAN": 1.29, "HSE06": 1.31, "DD-PBE0": 1.32, "HISS": 1.39, "HSE06, relaxed": 1.3}, {"member": "cell 3, site 113", "note": "Its own metals are Ga.", "r²SCAN": 0.45, "HSE06": 0.46, "DD-PBE0": 0.47, "HISS": 0.54, "HSE06, relaxed": 0.47}, {"member": "cell 3, site 128", "note": "Its own metals are InZn. In r²SCAN it would probably ionise first.", "r²SCAN": 0.76, "HSE06": 0.86, "DD-PBE0": 0.88, "HISS": 0.98, "HSE06, relaxed": 0.86}, {"member": "cell 3, site 145", "note": "Its own metals are Zn2.", "r²SCAN": 0.62, "HSE06": 0.66, "DD-PBE0": 0.68, "HISS": 0.81, "HSE06, relaxed": 0.66}, {"member": "cell 3, site 83", "note": "Its own metals are Zn2.", "r²SCAN": 0.92, "HSE06": 0.94, "DD-PBE0": 0.93, "HISS": 0.93, "HSE06, relaxed": 0.94}, {"member": "cell 4, site 118", "note": "Its own metals are In.", "r²SCAN": 0.71, "HSE06": 0.74, "DD-PBE0": 0.76, "HISS": 0.86, "HSE06, relaxed": 0.75}, {"member": "cell 4, site 125", "note": "Its own metals are Zn2.", "r²SCAN": 0.25, "HSE06": 0.22, "DD-PBE0": 0.21, "HISS": 0.13, "HSE06, relaxed": 0.22}, {"member": "cell 4, site 130", "note": "Its own metals are Zn2.", "r²SCAN": 0.73, "HSE06": 0.74, "DD-PBE0": 0.74, "HISS": 0.79, "HSE06, relaxed": 0.74}, {"member": "cell 5, site 107", "note": "Its own metals are In2Zn.", "r²SCAN": 0.88, "HSE06": 0.93, "DD-PBE0": 0.93, "HISS": 0.94, "HSE06, relaxed": 0.92}, {"member": "cell 5, site 79", "note": "Its own metals are Zn2.", "r²SCAN": 0.35, "HSE06": 0.33, "DD-PBE0": 0.32, "HISS": 0.21, "HSE06, relaxed": 0.33}, {"member": "cell 5, site 97", "note": "Its own metals are Zn2.", "r²SCAN": 0.65, "HSE06": 0.71, "DD-PBE0": 0.73, "HISS": 0.82, "HSE06, relaxed": 0.72}, {"member": "cell 5, site 98", "note": "Its own metals are InZn.", "r²SCAN": 0.54, "HSE06": 0.57, "DD-PBE0": 0.59, "HISS": 0.68, "HSE06, relaxed": 0.57}, {"member": "cell 6, site 102", "note": "Its own metals are GaZn2.", "r²SCAN": 0.52, "HSE06": 0.6, "DD-PBE0": 0.6, "HISS": 0.58, "HSE06, relaxed": 0.6}, {"member": "cell 6, site 108", "note": "Its own metals are InZn2.", "r²SCAN": 0.88, "HSE06": 1.02, "DD-PBE0": 1.05, "HISS": 1.22, "HSE06, relaxed": 1.02}, {"member": "cell 6, site 118", "note": "Its own metals are Zn2.", "r²SCAN": 0.7, "HSE06": 0.7, "DD-PBE0": 0.71, "HISS": 0.81, "HSE06, relaxed": 0.7}]}, {"quantity": "the barrier of the lowest hop found at charge −1 (from H on metal to a hydroxyl), in eV", "methods_and_checks": ["Plane-wave PAW DFT, in periodic amorphous cells of about 72 metal atoms that a learned potential quenched and r²SCAN relaxed. r²SCAN found the structures, and the hybrids are single points there. DD-PBE0 has 1/ε∞ of exact exchange, and HISS is a double range-separated hybrid. \"HSE06, relaxed\" is no single point, but has each structure converged again in HSE06. At each charge DFT relaxed starting structures about the site, and for a full shell that stayed there a learned potential proposed more. The lowest form at the site was taken, which needn't be the lowest in the cell. Where hops were searched, it then settled, step by step, into any lower minimum that it reaches with its electrons kept, either over less than 0.2 eV or, if that minimum is no hop away, by a way no higher than its lowest hop. Values are for the settled form unless they say otherwise. H was searched throughout one sphere, of radius 3.5 Å about an O, so its forms lie at different places. At +1 it's a hydroxyl. At −1 it was searched as H⁻ on metal, and separately as a hydroxyl beside two electrons that metals trap within 4.2 Å of the H, and a level takes the lower of those in each method unless it says otherwise. That second search mostly began by drawing two metals together as the O between them made way. It had no learned potential, hops or settling, so how fast its form arises is unknown, and charge 0 wasn't started from it. A hop moves an O or H by over 1.5 Å to another site, or changes what an H is bonded to. It keeps any trapped electrons at every minimum and saddle on its way, and in r²SCAN has a barrier back of at least 0.15 eV. Its barrier is r²SCAN's highest saddle over the start, with no zero-point energy or correction for images. Where it has several, those within 0.1 eV of that one were tested too, and some lower ones, as where its prefactor is large. Its rate adds the waiting time over any of them that lengthens the wait by a quarter or more in some method. An untested one may still be the slowest. A rate is along that one way, and counts no time in any minimum but the start. A hop's end may fall further. A single hop may be undone, so these aren't the activation energies of diffusion. A hop is a site's lowest of its sort in r²SCAN, even where the defect would sooner ionise. A site has no value where none of that sort was converged, and may have none where its search suggests a lower one, so those that have one needn't be typical. Nor has it one in a method in which the hop is shallow, with a filled level at its start or a counted saddle over the conduction edge or within 0.3 eV of it. Against the RPA at the same structures, 36 barriers of defects with H were on average 12% lower in r²SCAN, and 7 to 8% in HSE06 and DD-PBE0, while HISS's scattered by 12%. For 24 of bare vacancies, the root mean square difference was 5% in HSE06 and DD-PBE0, 10% in r²SCAN and 14% in HISS. Converged again in cells eight times as large, in r²SCAN at the lower cutoff, 61 barriers moved by 0.10 eV (root mean square; 12% of their mean), and most where the defect rearranges the film widely. Nine more had saddles whose filled level lay over r²SCAN's conduction edge or within 0.3 eV of it, and at least four of those ionised. Even with their electrons kept at the defect, the nine fell by 25% on average (17% in HSE06 at those structures), and two by over 75%. We found no measurement of single hops in a film, or of H⁻'s, so only H⁺'s long-range diffusion was tested. For H⁺ in crystalline In₂O₃, HSE06's diffusivity at 450 °C was 6 times the measured one, within our bar of 30 times, but its activation energy was 44% (0.21 eV) too high, which misses our bar of 25%. In amorphous InGaZnO₄, HSE06's diffusivity (a geometric mean of eight cells) was off from four measured ones by a factor of 12 (from the logarithms' root mean square), within the bar of 30, being about 12 times too low at 100 °C and 19 times too high at 400. Its activation energy was 54% (0.44 eV) over the slope through those four, which misses the bar of 25%, and the other methods' were 46 to 68% over. The search was widened after the first comparison, in which HSE06 had a factor of 14 and 61%. The four are from one study, by way of a later paper's figure, of films rich in H whose ratio we took to be 1:1:1, and don't lie on one line: deuterium's slope up to 200 °C is 0.89 eV, and H's from 300 °C is 1.29. In crystalline ZnO, where we set no bar as measured slopes disagree, HSE06's diffusivity at 300 °C was about 85 times two measured ones, which traps may lower. Models of films' anneals and transistors' drift that were built on like calculations have missed their tests against measurements."], "members": [{"member": "cell 1, site 131", "note": "Its own metals are Zn2.", "r²SCAN": 1.26, "HSE06": 1.36, "DD-PBE0": 1.39, "HISS": 1.5, "HSE06, relaxed": 1.35}, {"member": "cell 1, site 80", "note": "Its own metals are InGa.", "HSE06": 0.96, "DD-PBE0": 1.0, "HISS": 1.17, "HSE06, relaxed": 0.96}, {"member": "cell 2, site 119", "note": "Its own metals are In2.", "HSE06": 0.86, "DD-PBE0": 0.87, "HISS": 0.88, "HSE06, relaxed": 0.86}, {"member": "cell 2, site 146", "note": "Its own metals are InGa.", "HSE06": 1.07, "DD-PBE0": 1.13, "HISS": 1.48, "HSE06, relaxed": 1.07}, {"member": "cell 3, site 128", "note": "Its own metals are InZn. In r²SCAN it would probably ionise first.", "r²SCAN": 0.94, "HSE06": 0.96, "DD-PBE0": 0.99, "HISS": 1.11, "HSE06, relaxed": 0.96}, {"member": "cell 4, site 118", "note": "Its own metals are In.", "r²SCAN": 1.27, "HSE06": 1.3, "DD-PBE0": 1.35, "HISS": 1.55, "HSE06, relaxed": 1.31}, {"member": "cell 4, site 133", "note": "Its own metals are InZn. In r²SCAN it would probably ionise first.", "HSE06": 1.49, "DD-PBE0": 1.53, "HISS": 1.72, "HSE06, relaxed": 1.49}, {"member": "cell 5, site 107", "note": "Its own metals are In2Zn.", "HSE06": 0.91, "DD-PBE0": 0.94, "HISS": 1.04, "HSE06, relaxed": 0.91}, {"member": "cell 5, site 79", "note": "Its own metals are Zn2.", "HSE06": 1.11, "DD-PBE0": 1.14, "HISS": 1.27, "HSE06, relaxed": 1.11}, {"member": "cell 5, site 98", "note": "Its own metals are InZn.", "HSE06": 1.45, "DD-PBE0": 1.5, "HISS": 1.73, "HSE06, relaxed": 1.45}, {"member": "cell 6, site 108", "note": "Its own metals are InZn2.", "r²SCAN": 1.36, "HSE06": 1.35, "DD-PBE0": 1.37, "HISS": 1.45, "HSE06, relaxed": 1.35}], "agreement": {"margin": 0.05, "all methods": {"on_each_member's_sign": {"agree": 11, "disagree": 0}, "on_each_pair's_order": {"agree": 44, "disagree": 1, "too_close_to_tell": 10}}, "DD-PBE0 against HSE06": {"on_each_member's_sign": {"agree": 11, "disagree": 0}, "on_each_pair's_order": {"agree": 46, "disagree": 0, "too_close_to_tell": 9}, "mean_difference": 0.0355, "mean_absolute_difference_as_percent_of_the_mean_size": 3.0, "mean_absolute_difference_in_changes_between_members_as_percent_of_their_mean_size": 6.1}, "HISS against HSE06": {"on_each_member's_sign": {"agree": 11, "disagree": 0}, "on_each_pair's_order": {"agree": 44, "disagree": 0, "too_close_to_tell": 11}, "mean_difference": 0.189, "mean_absolute_difference_as_percent_of_the_mean_size": 16.2, "mean_absolute_difference_in_changes_between_members_as_percent_of_their_mean_size": 43.5}, "HSE06, relaxed against HSE06": {"on_each_member's_sign": {"agree": 11, "disagree": 0}, "on_each_pair's_order": {"agree": 46, "disagree": 0, "too_close_to_tell": 9}, "mean_difference": 0.0, "mean_absolute_difference_as_percent_of_the_mean_size": 0.2, "mean_absolute_difference_in_changes_between_members_as_percent_of_their_mean_size": 1.3}, "r²SCAN against HSE06": {"on_each_member's_sign": {"agree": 4, "disagree": 0}, "on_each_pair's_order": {"agree": 3, "disagree": 0, "too_close_to_tell": 3}, "mean_difference": -0.035, "mean_absolute_difference_as_percent_of_the_mean_size": 3.2, "mean_absolute_difference_in_changes_between_members_as_percent_of_their_mean_size": 27.2}}}]}